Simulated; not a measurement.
{"formula": "Cs3CoBr5", "space_group": "I4/mcm", "property": "effective masses", "method": {"name": "r²SCAN+U+rVV10 without spin–orbit coupling or phonons, as the bare bands' conductivity masses, averaged over each edge's carriers at 300 K", "program": "The DFT code and BoltzTraP2 26.3.1"}, "notes": ["A carrier's mass is the harmonic mean over directions.", "The distance to the next band is the least at one k-point, among the states within 0.1 eV of the edge.", "A density-of-states mass is that of one band with both spins which would hold as many carriers.", "The moments are held in their order, which a real crystal may have lost at 300 K. Another order, even of nearly the same energy, can halve or double a heavy mass.", "These masses can depend strongly on the U, and with the same U two codes differed by a quarter in one of our tests. Real carriers in such a crystal may hop as small polarons, which are left out.", "Coordinates of k are in the reciprocal axes of the conventional cell.", "The remaining notes are on the crystal's structure and ground state.", "In our tests on five chlorides and bromides, the gap in r²SCAN with a U was up to 1.5 eV too narrow.", "r²SCAN+U+rVV10 can choose the wrong magnetic order, or give one to a crystal that really has none."], "caution": "Some of these results are doubtful; see the notes after them.", "structure": {"cell": {"a": 9.471, "c": 15.133}, "sites": [["Cs", "4a", 0, 0, 0.25], ["Cs", "8h", 0.1577, 0.6577, 0], ["Co", "4b", 0, 0.5, 0.25], ["Br", "4c", 0, 0, 0], ["Br", "16l", 0.1453, 0.6453, 0.3437]], "relaxed_in": "r²SCAN+U+rVV10 (U = 2.3 eV on Co)", "starting_structure": "a measured one from the Crystallography Open Database"}, "values": {"electron_mass_mₑ": 17, "electron_masses_by_direction_mₑ": {"in the ab plane": 47, "along c": 7.5}, "electron_density_of_states_mass_mₑ": 8.8, "effective_density_of_conduction_states_at_300_K_per_cm3": 6.6e+20, "conduction_bottom_at": "zone-boundary point k = (0, 0, 1)", "distance_to_the_next_conduction_band_of_its_spin_eV": 0.0, "distance_to_the_conduction_bottom_of_the_other_spin_eV": 1.48, "hole_mass_mₑ": 4.2, "hole_masses_by_direction_mₑ": {"in the ab plane": 3.1, "along c": 14}, "hole_density_of_states_mass_mₑ": 7.0, "effective_density_of_valence_states_at_300_K_per_cm3": 4.7e+20, "valence_top_at": "zone-boundary point k = (0.5, 0.5, 0)", "distance_to_the_next_valence_band_of_its_spin_eV": 0.0, "distance_to_the_valence_top_of_the_other_spin_eV": 0.01}, "ground_state": {"method": "r²SCAN+U+rVV10", "program": "dft", "energy_above_hull_meV_per_atom": 0, "magnetic_order": "ferromagnetic", "kind_of_order_is_decided_in_this_method": false}, "notes_on_the_results": {"notes": ["The remaining notes are on the crystal's structure and ground state.", "The magnetic order is undecided, since the lowest states are too close to rank with confidence.", "The gap depends on the order: in r²SCAN+U+rVV10 and on the same k-points, another state, with opposed spins and no net moment, has a gap that is 0.08 eV wider."], "on_the_method": {"known_error": "We have no test on magnets or on bands as narrow as its electrons' and holes', whose masses depend strongly on the functional and the U, and whose real carriers often hop as small polarons."}}, "run_times": {"this_property": ["r²SCAN+U+rVV10 single point with band energies, 6 runs (18 atoms, 75 k-points, spin-polarised): from 17 s (bands at 12 k-points) to 2.2 min (bands at 320 k-points) on 16 vCPUs (AMD EPYC), summing to 7.4 min.", "BoltzTraP2, band interpolation and Boltzmann transport (18 atoms, 21 bands, 339 irreducible k-points): 10 s on 4 vCPUs (AMD EPYC).", "Together these used 2.0 vCPU-hours."]}}